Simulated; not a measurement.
{"material": "amorphous SiO₂/largely crystalline HfO₂ with an oxide layer of Po, at 3.6×10¹⁴ cations/cm²", "family": "thinner and thicker dipole layers between amorphous silica and largely crystalline hafnia", "design": {"dopant": "Po", "codopant": null, "share": 50, "cations": 4}, "added_cations_1e14_per_cm2": {"Po": 3.63}, "method": "Learned potentials made this structure. NEP89 quenched the two films, and PET-MAD relaxed them, and then, with every mass set to 25 u, melted the middle of the stack at 5000 K, held it at 3200 K for 4.5 ps, cooled it to 1400 K in 9 ps and then to 100 K, and relaxed it. r²SCAN at 500 eV (PAW, Γ point, dipole correction) then relaxed it for up to 12 steps, towards 0.12 eV/Å. Atoms tagged 0 stayed where the potentials put them, and those tagged 2 moved as one body. The undoped stacks' and crystalline oxides' values were calculated beforehand in the DFT code, with the same PAW files. A threshold shift is the vacuum step of a blank, which is the same stack with a layer of HfO₂, less this stack's. The blank's layer has as many cations as this one. What HSE06 adds to the blank is taken from a blank with eight. No cell was tested for whether bonds still join the silica to the hafnia.", "check_against_measurements": "At this dose the method failed its check. With La, Al and Y, mean shifts from the blank were 0.165 V off, where predicting no shift gives 0.166, though the three came out in the measured order. From the stack with no layer, which wasn't the check's zero, they were 0.05 V off. The measured values were interpolated or scaled from other doses, and the other elements and quantities are unchecked at this one. No measured shift was compared for Po.", "limits": "There is no silicon channel, gate metal or fixed charge, and the layer was put at the interface by hand. The potentials have no explicit long-range electrostatics. PET-MAD's energies favour large dipoles more than r²SCAN's do, so it probably exaggerates differences between layers. The slab's free faces can set its gap. The melt's height is fixed by an assumed volume for each oxide, which the added thickness mostly repeats.", "note": "This is one small glass. Its step scatters from glass to glass by 0.6 to 1.2 V, depending on the layer, so only the mean of many is a prediction. A state's shares are as the DFT code divides it among the atoms, and another division would give other shares.", "zero_of_the_shifts": "The blank only adds HfO₂ to HfO₂, which should shift nothing, yet its vacuum step lies 0.21 ± 0.05 V from that of the stack with no layer, for an unknown cause. So the zero of these shifts is unsure by about that much, and those from the blank were mostly more negative than the measured ones.", "threshold_shift_of_all_cells_V": {"mean": -0.795, "standard_error": 0.072, "cells": 125, "mean_from_the_stack_with_no_layer": -0.567}, "r2SCAN": {"vacuum_step_hafnia_less_silica_eV": -0.466, "slab_gap_eV": 3.288, "highest_filled_state_shares": {"Si": 0.0, "O": 0.95, "Hf": 0.05, "Po": 0.0}, "lowest_empty_state_shares": {"Si": 0.02, "O": 0.47, "Hf": 0.07, "Po": 0.44}, "threshold_shift_V": -1.278, "largest_force_left_eV_per_angstrom": 0.496, "dopants": {"Po": {"effective_coordination_number": 3.6, "oxygen_bond_angstrom": 2.082, "share_of_its_oxygens_on_Si": 0.14, "share_of_its_oxygens_on_Hf": 0.86}}, "Si_O_Si_bridges": 44, "oxygens_on_one_Si": 8, "O_O_bonds": 0}, "structure_from_the_learned_potentials": {"cell_angstrom": [10.5, 10.5, 28.0], "elements": "Si O O O O O O Si O Si O O Si O Si Si O O O O O O O Si O Si Si Si O Si O O Si O Si O O O Si Si O O O O O O Si Si O O O O O O Si Si O O O O O Si Si O O O O Si O Si O Si O Hf Hf O Hf Hf Hf O O Hf Hf O O Hf Hf O Hf O O O O O O O Hf O Hf Hf O O O Hf O O O O O O Hf O O Hf O O O Hf O O O Hf O O O Hf O Hf O O O O O O O Hf Hf O Hf Hf O O O O O Po Po Po O O O O O O Po O", "tags": "000101010101000101100110101010011100000101101001111000110010110010111110122221212221221211212122211112212211221111111222222112211121212112212111111111111111", "positions_angstrom": [[4.192, 7.309, 6.338], [10.113, 2.678, 7.014], [5.676, 0.878, 5.216], [7.113, 2.95, 13.476], [7.445, 2.252, 6.722], [1.216, 4.47, 15.176], [2.158, 2.069, 6.493], [4.056, 1.266, 14.041], [2.629, 6.923, 6.111], [0.31, 2.402, 12.043], [1.363, 6.406, 8.439], [2.412, 7.792, 10.31], [7.486, 5.762, 8.673], [6.693, 7.176, 8.56], [5.198, 10.013, 6.036], [8.479, 1.464, 10.525], [8.448, 8.192, 6.472], [7.742, 5.48, 10.253], [8.488, 7.908, 11.072], [10.499, 6.681, 6.071], [5.989, 3.708, 5.349], [3.554, 3.417, 10.308], [0.047, 8.522, 9.624], [3.377, 1.341, 7.289], [9.042, 10.474, 11.009], [1.363, 6.176, 6.811], [2.245, 9.172, 13.823], [5.959, 2.256, 6.099], [4.824, 1.8, 12.678], [1.162, 3.162, 7.175], [6.44, 9.789, 7.057], [6.94, 3.592, 16.753], [1.023, 7.232, 9.762], [0.704, 3.973, 12.333], [8.837, 1.728, 7.319], [5.156, 6.067, 5.979], [8.263, 9.516, 8.875], [6.666, 4.734, 7.719], [5.213, 7.354, 9.176], [0.312, 5.566, 12.24], [4.788, 8.552, 5.432], [5.692, 4.029, 11.48], [4.888, 5.719, 9.489], [4.737, 2.256, 7.199], [6.977, 1.729, 11.092], [1.644, 3.34, 8.73], [6.424, 5.077, 6.125], [6.163, 2.643, 12.206], [6.88, 8.758, 16.919], [3.706, 5.839, 11.669], [1.208, 6.274, 13.335], [8.926, 6.031, 7.989], [8.643, 1.626, 8.927], [3.774, 10.405, 6.705], [4.47, 4.713, 10.678], [8.031, 6.403, 11.579], [4.245, 7.67, 7.936], [7.83, 5.786, 5.624], [4.886, 8.058, 10.608], [1.404, 4.589, 6.488], [0.689, 9.533, 13.548], [9.124, 9.084, 10.154], [8.938, 6.659, 6.479], [8.978, 0.225, 6.707], [2.224, 8.481, 15.281], [2.813, 1.052, 8.786], [0.421, 6.112, 10.737], [2.404, 2.368, 9.775], [9.465, 2.554, 11.159], [3.52, 7.484, 11.42], [6.786, 6.737, 12.543], [8.029, 9.513, 7.265], [2.067, 6.27, 17.569], [9.897, 1.517, 22.357], [4.65, 9.35, 21.256], [1.151, 7.911, 22.78], [6.398, 1.515, 22.357], [9.629, 0.013, 14.464], [9.897, 6.766, 22.356], [3.432, 6.108, 14.893], [2.899, 8.234, 20.963], [8.147, 9.353, 21.259], [2.899, 6.763, 22.353], [4.718, 4.252, 19.15], [1.145, 5.47, 22.722], [1.148, 4.1, 21.254], [9.832, 5.707, 18.631], [8.143, 5.473, 22.729], [2.841, 4.681, 18.466], [10.106, 6.529, 15.611], [8.149, 2.665, 22.783], [8.213, 9.48, 19.169], [6.399, 2.986, 20.968], [9.754, 4.288, 17.052], [8.15, 7.914, 22.784], [4.648, 7.911, 22.782], [8.147, 4.103, 21.257], [2.858, 2.329, 14.469], [8.478, 7.689, 16.412], [6.509, 10.022, 18.316], [9.67, 9.638, 16.33], [2.898, 2.983, 20.962], [4.646, 2.662, 22.782], [5.58, 5.994, 15.173], [8.143, 0.224, 22.732], [9.886, 0.264, 20.772], [0.965, 4.428, 19.154], [5.579, 7.958, 14.631], [1.151, 2.662, 22.781], [2.894, 0.259, 20.771], [1.662, 6.673, 15.693], [5.267, 5.949, 17.08], [2.405, 2.204, 18.544], [6.925, 2.03, 15.233], [1.533, 1.865, 11.051], [8.979, 2.064, 15.673], [3.256, 10.435, 13.728], [1.149, 9.35, 21.255], [9.897, 8.238, 20.968], [6.394, 0.262, 20.772], [1.145, 0.22, 22.724], [4.648, 4.1, 21.255], [2.895, 5.509, 20.77], [2.608, 0.428, 16.66], [7.643, 0.348, 14.191], [6.399, 6.763, 22.356], [6.392, 5.512, 20.77], [6.447, 4.901, 18.252], [10.117, 1.264, 18.103], [7.939, 6.303, 18.015], [4.649, 0.22, 22.727], [10.491, 1.591, 13.381], [6.399, 8.236, 20.968], [9.992, 7.639, 17.977], [9.886, 5.513, 20.771], [8.687, 2.525, 17.681], [10.012, 9.789, 18.331], [9.898, 2.987, 20.968], [2.898, 1.514, 22.354], [2.857, 0.257, 18.637], [4.648, 5.469, 22.726], [7.643, 6.013, 15.355], [8.268, 4.017, 19.122], [3.178, 3.767, 16.712], [9.182, 5.682, 12.502], [6.781, 8.821, 13.325], [2.983, 4.423, 13.805], [9.436, 4.678, 15.031], [4.605, 9.811, 18.969], [3.114, 8.221, 12.755], [7.134, 1.169, 17.487], [5.144, 1.149, 15.214], [1.332, 9.543, 19.086], [8.532, 8.504, 14.305], [1.787, 2.313, 16.491], [5.004, 4.259, 14.326]]}, "structure_after_r2SCAN": {"cell_angstrom": [10.5, 10.5, 28.0], "elements": "Si O O O O O O Si O Si O O Si O Si Si O O O O O O O Si O Si Si Si O Si O O Si O Si O O O Si Si O O O O O O Si Si O O O O O O Si Si O O O O O Si Si O O O O Si O Si O Si O Hf Hf O Hf Hf Hf O O Hf Hf O O Hf Hf O Hf O O O O O O O Hf O Hf Hf O O O Hf O O O O O O Hf O O Hf O O O Hf O O O Hf O O O Hf O Hf O O O O O O O Hf Hf O Hf Hf O O O O O Po Po Po O O O O O O Po O", "tags": "000101010101000101100110101010011100000101101001111000110010110010111110122221212221221211212122211112212211221111111222222112211121212112212111111111111111", "positions_angstrom": [[4.192, 7.309, 6.338], [10.113, 2.678, 7.014], [5.676, 0.878, 5.216], [7.389, 2.967, 13.404], [7.445, 2.252, 6.722], [1.741, 4.542, 15.258], [2.158, 2.069, 6.493], [4.343, 1.292, 14.151], [2.629, 6.923, 6.111], [0.426, 2.418, 12.02], [1.363, 6.406, 8.439], [2.46, 7.808, 10.325], [7.486, 5.762, 8.673], [6.693, 7.176, 8.56], [5.198, 10.013, 6.036], [8.565, 1.471, 10.524], [8.448, 8.192, 6.472], [7.754, 5.491, 10.257], [8.519, 7.898, 11.077], [10.499, 6.681, 6.071], [5.989, 3.708, 5.349], [3.624, 3.414, 10.27], [0.072, 8.517, 9.624], [3.377, 1.341, 7.289], [9.088, 10.466, 11.0], [1.363, 6.176, 6.811], [2.537, 9.256, 13.82], [5.959, 2.256, 6.099], [5.012, 1.903, 12.765], [1.162, 3.162, 7.175], [6.44, 9.789, 7.057], [7.487, 3.568, 16.689], [1.076, 7.248, 9.762], [0.848, 3.971, 12.349], [8.837, 1.728, 7.319], [5.156, 6.067, 5.979], [8.263, 9.516, 8.875], [6.666, 4.734, 7.719], [5.213, 7.354, 9.176], [0.434, 5.56, 12.232], [4.788, 8.552, 5.432], [5.747, 4.064, 11.505], [4.907, 5.711, 9.47], [4.737, 2.256, 7.199], [7.065, 1.774, 11.068], [1.644, 3.34, 8.73], [6.424, 5.077, 6.125], [6.329, 2.701, 12.209], [7.382, 8.735, 16.932], [3.755, 5.836, 11.658], [1.273, 6.272, 13.36], [8.926, 6.031, 7.989], [8.643, 1.626, 8.927], [3.774, 10.405, 6.705], [4.515, 4.716, 10.674], [8.104, 6.375, 11.601], [4.245, 7.67, 7.936], [7.83, 5.786, 5.624], [4.948, 8.05, 10.611], [1.404, 4.589, 6.488], [0.996, 9.637, 13.576], [9.142, 9.074, 10.143], [8.938, 6.659, 6.479], [8.978, 0.225, 6.707], [2.583, 8.565, 15.271], [2.813, 1.052, 8.786], [0.53, 6.102, 10.731], [2.455, 2.381, 9.754], [9.587, 2.55, 11.122], [3.59, 7.48, 11.414], [6.93, 6.705, 12.658], [8.029, 9.513, 7.265], [2.853, 6.538, 17.489], [10.606, 1.346, 22.287], [5.358, 9.179, 21.186], [1.86, 7.74, 22.71], [7.107, 1.344, 22.287], [9.912, 0.033, 14.508], [10.606, 6.595, 22.286], [3.86, 6.138, 14.77], [3.608, 8.062, 20.893], [8.856, 9.182, 21.189], [3.608, 6.592, 22.283], [5.389, 4.165, 19.114], [1.854, 5.299, 22.652], [1.857, 3.928, 21.184], [10.422, 5.606, 18.598], [8.852, 5.302, 22.659], [3.618, 5.004, 18.443], [10.598, 6.527, 15.7], [8.858, 2.494, 22.713], [8.881, 9.342, 19.102], [7.108, 2.814, 20.898], [10.262, 4.195, 16.981], [8.858, 7.743, 22.714], [5.356, 7.74, 22.712], [8.856, 3.932, 21.187], [3.175, 2.336, 14.648], [8.966, 7.676, 16.475], [7.131, 9.96, 18.392], [10.128, 9.571, 16.339], [3.607, 2.812, 20.892], [5.355, 2.491, 22.712], [6.01, 5.992, 15.195], [8.852, 0.052, 22.662], [10.595, 0.092, 20.702], [1.726, 4.478, 18.97], [5.917, 7.99, 14.793], [1.86, 2.49, 22.711], [3.603, 0.088, 20.701], [2.175, 6.74, 15.693], [5.711, 5.857, 17.128], [2.919, 1.861, 18.754], [7.258, 2.069, 15.177], [1.632, 1.862, 11.041], [9.333, 1.903, 15.622], [3.612, 10.456, 13.711], [1.858, 9.178, 21.185], [10.606, 8.066, 20.898], [7.102, 0.091, 20.702], [1.854, 0.049, 22.654], [5.357, 3.929, 21.185], [3.604, 5.338, 20.7], [2.993, 0.423, 16.649], [7.896, 0.314, 14.193], [7.107, 6.592, 22.286], [7.101, 5.341, 20.7], [7.055, 4.843, 18.233], [10.635, 1.204, 18.053], [8.513, 6.271, 18.034], [5.358, 0.049, 22.657], [10.647, 1.606, 13.349], [7.108, 8.065, 20.898], [10.618, 7.537, 17.989], [10.595, 5.342, 20.701], [9.163, 2.413, 17.605], [10.659, 9.702, 18.311], [10.607, 2.816, 20.898], [3.607, 1.342, 22.284], [3.496, -0.014, 18.54], [5.357, 5.298, 22.656], [8.098, 5.993, 15.371], [8.894, 3.923, 19.052], [3.698, 3.712, 16.96], [9.294, 5.64, 12.451], [7.087, 8.811, 13.454], [3.36, 4.323, 13.901], [9.97, 4.763, 15.024], [5.259, 9.57, 18.951], [3.274, 8.237, 12.752], [7.567, 1.168, 17.587], [5.506, 1.152, 15.252], [1.976, 9.343, 19.033], [8.873, 8.493, 14.328], [2.261, 2.334, 16.886], [5.361, 4.19, 14.519]]}, "run_times": ["melt and quench of 2 cells with the learned potential PET-MAD, 64 runs (156 atoms): 1,996 to 5,693 s each on 4 vCPUs (AMD EPYC, Intel Xeon).", "r²SCAN relaxation, 128 runs (156 atoms): 351 to 2,498 s each on 16 vCPUs (AMD EPYC, Intel Xeon).", "HSE06 single point, 4 runs (156 atoms): 860 to 1,402 s each on 16 vCPUs (AMD EPYC, Intel Xeon)."]}